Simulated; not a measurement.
{"material": "amorphous Zr₀.₈Sn₀.₂O₂ on 4H-SiC", "family": "amorphous insulators on GaN and silicon carbide", "design": {"channel": "4H-SiC", "host": "Zr", "guest": "Sn", "share": 0.2, "nitrogen": 0}, "what": "one cell of amorphous Zr₀.₈Sn₀.₂O₂", "formula": "Sn7Zr28O70", "method": "Quenched from the melt with the learned potential PET-MAD, which also gave the vibrations, and relaxed with its cell in r²SCAN (our DFT code). The gap with vibrations is from one snapshot, so its difference from the gap at rest is noisy. A gap is at Γ. It passes over one filled level for every 20 anions, and up to as many empty ones that are spread over fewer than ten atoms. The optical permittivity is from r²SCAN in VASP.", "check_against_measurements": {"summary": "Barriers for holes were compared with 18 photoemission values from three groups, mostly of simple oxides on GaN. A change of insulator within one group's values was 0.63 eV off, against 1.03 eV for predicting no change, but among the metal oxides alone it was hardly better than predicting no change. Barriers for electrons failed the same check (1.6 eV off, no better than no change), and oxynitrides, the interface's own dipole and the other properties are unchecked.", "properties": {"barrier for holes": {"bar": "missed, with an error in a change of 0.63 eV, where 0.5 was allowed and predicting no change gives 1.03", "least_change_taken_as_resolved": "0.65 eV"}}, "failed": {"barrier for electrons": "an error in a change of 1.63 eV, against a bar of 0.50 and 1.60 for predicting no change"}}, "known_limit": "Against 12 measured cases on GaN and SiC, ten of this method's conduction edges were within about 0.8 eV, as often high as low. MgO's was about 3 eV too low, and that of an oxide of Al and Ti 1.5 eV too high. So a change in the barrier for electrons between insulators was no better than predicting none.", "caveats": ["By our own rule, a cell is partly crystallised if its cations' strongest Bragg peak is over half a perfect crystal's. Glassy ones have 0.15 to 0.4 of it, and some lie between.", "The hybrid's gaps of these glasses can miss those of real films by about 2 eV either way. Silica's is 9.9 eV against a measured 8.9 (Afanas'ev and Stesmans, 2000), and MgO's barriers on GaN are 2.3 eV for holes and 0.1 for electrons, against a measured 1.2 and 2.8 (Supardan and colleagues, 2019)."], "quench_ps": 14.1, "partly_crystallised": false, "density_g_cm3": 5.495, "optical_permittivity_zz": 4.486, "gap_ev": {"r2scan": 3.553, "hse06": 4.58, "dielectric_dependent_pbe0": 5.079, "dielectric_dependent_pbe0_with_vibrations": 4.596}, "cations": {"Sn": {"anions_around": 5.571, "median_bond_angstrom": 2.05}, "Zr": {"anions_around": 6.393, "median_bond_angstrom": 2.123}}, "largest_force_left_ev_angstrom": 0.055, "structure_from_learned_potential": {"lattice_angstrom": [[11.099, 0.0, 0.0], [0.0, 11.099, 0.0], [0.0, 0.0, 11.099]], "sites_fractional": [["Sn", 0.1488, 0.6871, 0.9585], ["O", 0.186, 0.3949, 0.7218], ["O", 0.0423, 0.3854, 0.4889], ["Zr", 0.8738, 0.7768, 0.1589], ["O", 0.5311, 0.3452, 0.345], ["O", 0.7471, 0.5636, 0.8473], ["O", 0.9701, 0.4666, 0.1835], ["O", 0.0244, 0.8478, 0.5833], ["O", 0.8479, 0.0195, 0.1307], ["O", 0.7847, 0.6194, 0.0862], ["O", 0.1719, 0.9712, 0.7187], ["O", 0.8444, 0.0895, 0.9142], ["O", 0.0174, 0.754, 0.0622], ["O", 0.31, 0.611, 0.6396], ["Zr", 0.5029, 0.8053, 0.1925], ["Sn", 0.4046, 0.9194, 0.5052], ["Zr", 0.6691, 0.6844, 0.9588], ["O", 0.7726, 0.2412, 0.6279], ["Sn", 0.9717, 0.4177, 0.0117], ["Zr", 0.4066, 0.5273, 0.0345], ["O", 0.5864, 0.4139, 0.0702], ["Zr", 0.3993, 0.2489, 0.4359], ["Zr", 0.0719, 0.2208, 0.3896], ["O", 0.778, 0.8311, 0.996], ["O", 0.6828, 0.8462, 0.2285], ["O", 0.891, 0.2343, 0.4159], ["O", 0.7437, 0.8037, 0.501], ["Zr", 0.2193, 0.7373, 0.2874], ["O", 0.3664, 0.4618, 0.2054], ["O", 0.8131, 0.001, 0.6733], ["O", 0.5471, 0.8617, 0.0059], ["O", 0.5087, 0.8783, 0.3673], ["Zr", 0.9747, 0.9381, 0.7482], ["Zr", 0.9315, 0.6015, 0.7413], ["O", 0.0834, 0.7531, 0.7962], ["Zr", 0.6295, 0.4106, 0.8807], ["O", 0.1852, 0.5752, 0.3661], ["O", 0.9894, 0.2028, 0.2004], ["O", 0.9937, 0.1368, 0.7334], ["Zr", 0.1959, 0.4662, 0.5618], ["Sn", 0.1571, 0.15, 0.663], ["O", 0.0482, 0.8097, 0.2935], ["Sn", 0.2825, 0.057, 0.2309], ["Zr", 0.2366, 0.3574, 0.886], ["Zr", 0.568, 0.26, 0.178], ["Zr", 0.4662, 0.5251, 0.3601], ["O", 0.2304, 0.1818, 0.8247], ["Zr", 0.7104, 0.8552, 0.674], ["O", 0.3655, 0.4319, 0.485], ["O", 0.2399, 0.8301, 0.4623], ["Zr", 0.8608, 0.2445, 0.8061], ["Zr", 0.178, 0.4587, 0.2228], ["Zr", 0.6824, 0.9422, 0.3869], ["Zr", 0.4888, 0.5876, 0.6883], ["O", 0.4026, 0.0315, 0.8617], ["O", 0.5274, 0.6556, 0.0944], ["O", 0.6254, 0.9782, 0.8057], ["O", 0.5555, 0.4306, 0.7115], ["O", 0.6581, 0.1108, 0.3222], ["O", 0.8468, 0.6616, 0.3018], ["O", 0.8091, 0.3636, 0.9501], ["O", 0.6617, 0.2326, 0.8266], ["O", 0.5848, 0.7467, 0.7614], ["O", 0.2101, 0.3047, 0.3067], ["O", 0.0648, 0.0853, 0.518], ["O", 0.0162, 0.5539, 0.9048], ["O", 0.5577, 0.6108, 0.5184], ["O", 0.7507, 0.3009, 0.2], ["Zr", 0.7363, 0.628, 0.446], ["O", 0.855, 0.7786, 0.7535], ["O", 0.5862, 0.9731, 0.5632], ["O", 0.2864, 0.8256, 0.9185], ["O", 0.868, 0.9848, 0.3706], ["O", 0.7905, 0.4521, 0.3979], ["O", 0.0149, 0.2571, 0.939], ["O", 0.3272, 0.8864, 0.1963], ["O", 0.6293, 0.5722, 0.296], ["O", 0.8226, 0.5651, 0.5934], ["O", 0.921, 0.404, 0.7247], ["O", 0.0783, 0.6059, 0.6175], ["O", 0.2262, 0.6374, 0.1264], ["O", 0.0458, 0.9684, 0.9213], ["O", 0.5189, 0.5754, 0.8879], ["Zr", 0.4583, 0.8705, 0.8442], ["Zr", 0.6312, 0.1358, 0.6716], ["O", 0.3418, 0.0644, 0.4243], ["O", 0.1599, 0.4008, 0.0484], ["O", 0.4058, 0.3656, 0.9359], ["O", 0.2275, 0.2533, 0.5348], ["Zr", 0.1889, 0.76, 0.6433], ["O", 0.123, 0.0477, 0.3066], ["Zr", 0.8672, 0.3769, 0.5422], ["Zr", 0.2302, 0.0073, 0.9053], ["Zr", 0.7004, 0.0007, 0.9869], ["Sn", 0.8277, 0.1484, 0.2701], ["O", 0.4011, 0.6875, 0.3014], ["O", 0.407, 0.1817, 0.2376], ["O", 0.377, 0.8416, 0.6644], ["O", 0.6037, 0.1158, 0.078], ["Sn", 0.0352, 0.9317, 0.4243], ["O", 0.2727, 0.5612, 0.9069], ["O", 0.1934, 0.0841, 0.0695], ["Zr", 0.9924, 0.1015, 0.0404], ["Zr", 0.7766, 0.4862, 0.2172], ["O", 0.4953, 0.1994, 0.5786]]}, "structure_after_r2scan": {"lattice_angstrom": [[10.899, -0.149, -0.262], [-0.149, 11.215, 0.247], [-0.262, 0.247, 11.152]], "sites_fractional": [["Sn", 0.1386, 0.677, 0.9687], ["O", 0.1585, 0.4284, 0.7349], ["O", 0.0517, 0.3912, 0.4928], ["Zr", 0.8636, 0.7767, 0.1508], ["O", 0.5265, 0.3514, 0.344], ["O", 0.8247, 0.5897, 0.8005], ["O", 0.9702, 0.4673, 0.1901], ["O", 0.0091, 0.8609, 0.5877], ["O", 0.8362, 0.0312, 0.1201], ["O", 0.782, 0.615, 0.0754], ["O", 0.1645, 0.9713, 0.7311], ["O", 0.8539, 0.0682, 0.8924], ["O", 0.9913, 0.7505, 0.0399], ["O", 0.3557, 0.567, 0.6727], ["Zr", 0.4956, 0.8205, 0.1888], ["Sn", 0.3937, 0.9298, 0.4996], ["Zr", 0.7341, 0.6769, 0.9087], ["O", 0.7595, 0.2449, 0.6203], ["Sn", 0.9669, 0.3801, 0.0376], ["Zr", 0.443, 0.5312, 0.0346], ["O", 0.5911, 0.4164, 0.1011], ["Zr", 0.394, 0.2577, 0.4312], ["Zr", 0.0911, 0.2304, 0.4143], ["O", 0.7437, 0.8382, 0.0063], ["O", 0.6766, 0.8421, 0.2455], ["O", 0.906, 0.2332, 0.4076], ["O", 0.7347, 0.8002, 0.5057], ["Zr", 0.2099, 0.7412, 0.2946], ["O", 0.3683, 0.4885, 0.1981], ["O", 0.7875, 0.0091, 0.6518], ["O", 0.5209, 0.9359, 0.0387], ["O", 0.4927, 0.9111, 0.3542], ["Zr", 0.9534, 0.9571, 0.7509], ["Zr", 0.9869, 0.5562, 0.7301], ["O", 0.0832, 0.72, 0.7963], ["Zr", 0.6024, 0.3416, 0.9158], ["O", 0.2051, 0.5706, 0.3761], ["O", 0.9757, 0.2244, 0.1549], ["O", 0.9875, 0.1431, 0.7164], ["Zr", 0.2198, 0.4767, 0.5674], ["Sn", 0.1641, 0.1489, 0.6779], ["O", 0.0356, 0.8216, 0.2852], ["Sn", 0.2667, 0.059, 0.2348], ["Zr", 0.222, 0.3727, 0.8991], ["Zr", 0.5712, 0.2504, 0.1991], ["Zr", 0.467, 0.5356, 0.3603], ["O", 0.2355, 0.1911, 0.8366], ["Zr", 0.6909, 0.8521, 0.6747], ["O", 0.379, 0.4311, 0.488], ["O", 0.218, 0.8468, 0.4564], ["Zr", 0.8556, 0.242, 0.7985], ["Zr", 0.1771, 0.4673, 0.2238], ["Zr", 0.6796, 0.9424, 0.39], ["Zr", 0.5283, 0.5506, 0.6997], ["O", 0.3944, 0.0027, 0.837], ["O", 0.4825, 0.7102, 0.0399], ["O", 0.6157, 0.9578, 0.81], ["O", 0.5683, 0.3841, 0.7395], ["O", 0.6626, 0.1117, 0.304], ["O", 0.8486, 0.6566, 0.2943], ["O", 0.8007, 0.3519, 0.942], ["O", 0.6669, 0.1856, 0.8305], ["O", 0.5808, 0.7314, 0.7756], ["O", 0.223, 0.3105, 0.3202], ["O", 0.0915, 0.0811, 0.5211], ["O", 0.0378, 0.5131, 0.9214], ["O", 0.5822, 0.5889, 0.5248], ["O", 0.7592, 0.3056, 0.2062], ["Zr", 0.7523, 0.6286, 0.4441], ["O", 0.8321, 0.8189, 0.787], ["O", 0.5738, 0.9677, 0.5585], ["O", 0.2738, 0.8188, 0.93], ["O", 0.8651, 0.9933, 0.3699], ["O", 0.7694, 0.4489, 0.3964], ["O", 0.0148, 0.2506, 0.925], ["O", 0.3026, 0.8895, 0.2009], ["O", 0.6212, 0.5879, 0.2828], ["O", 0.8705, 0.5608, 0.5689], ["O", 0.9249, 0.3849, 0.7106], ["O", 0.1171, 0.6259, 0.5965], ["O", 0.1824, 0.6434, 0.1467], ["O", 0.0493, 0.9628, 0.9181], ["O", 0.5859, 0.5402, 0.9005], ["Zr", 0.4624, 0.8472, 0.8817], ["Zr", 0.6277, 0.1244, 0.6635], ["O", 0.3194, 0.0746, 0.4208], ["O", 0.1634, 0.3746, 0.0707], ["O", 0.4082, 0.3673, 0.9415], ["O", 0.2343, 0.2652, 0.5587], ["Zr", 0.1764, 0.7873, 0.6511], ["O", 0.0963, 0.0691, 0.2956], ["Zr", 0.8694, 0.3707, 0.5278], ["Zr", 0.2367, 0.0007, 0.9135], ["Zr", 0.6846, 0.0254, 0.9748], ["Sn", 0.8414, 0.1512, 0.2598], ["O", 0.4003, 0.7011, 0.3052], ["O", 0.403, 0.1779, 0.233], ["O", 0.3625, 0.8364, 0.6517], ["O", 0.6023, 0.1776, 0.0392], ["Sn", 0.0357, 0.9373, 0.4205], ["O", 0.2805, 0.5597, 0.9392], ["O", 0.1896, 0.0833, 0.0677], ["Zr", 0.993, 0.0919, 0.0284], ["Zr", 0.7643, 0.4891, 0.2132], ["O", 0.4856, 0.1854, 0.571]]}, "run_times": ["r²SCAN and HSE06 on the channel's crystal in our DFT code (8 atoms): 8 s on 16 vCPUs (Intel Xeon).", "melt, quench and vibrations of the glass with PET-MAD, 6 runs (105 atoms): 2,081 to 3,328 s each on 4 vCPUs (AMD EPYC).", "r²SCAN relaxation of the glass in our DFT code, 6 runs (105 atoms): 157 to 739 s each on 16 vCPUs (AMD EPYC, Intel Xeon).", "levels of the glass in our DFT code, once with HSE06 and twice with dielectric-dependent PBE0, 6 runs (105 atoms): 251 to 497 s each on 16 vCPUs (AMD EPYC, Intel Xeon).", "melt and quench of the insulator on the channel with PET-MAD, 10 runs (270 atoms): 1,268 to 1,880 s each on 16 vCPUs (AMD EPYC).", "r²SCAN relaxation of the stack in our DFT code, 10 runs (366 atoms): 175 to 508 s each on 16 vCPUs (AMD EPYC, Intel Xeon)."]}